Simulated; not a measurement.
{"formula": "BaCeAgTe2Se", "space_group": "Cmcm", "property": "effective masses", "method": {"name": "r²SCAN+rVV10 without spin–orbit coupling or phonons, as the bare bands' conductivity masses, averaged over each edge's carriers at 300 K", "program": "The DFT code and BoltzTraP2 26.3.1", "known_error": "We have no test on magnets or on bands as narrow as its holes', whose masses depend strongly on the functional, and whose real carriers often hop as small polarons."}, "notes": ["A carrier's mass is the harmonic mean over directions.", "The distance to the next band is the least at one k-point, among the states within 0.1 eV of the edge.", "Spin–orbit coupling on its heavy atoms can change the masses markedly.", "The moments are held in their order, which a real crystal may have lost at 300 K. Another order, even of nearly the same energy, can halve or double a heavy mass.", "Values are capped at 50 mₑ. A heavier mass is only rough, and the interpolation's noise can make it far too light.", "The remaining notes are on the crystal's structure and ground state.", "r²SCAN leaves the 4f electron of trivalent Ce at the Fermi level, which can make an insulator a metal. A partly filled 4f shell has several states in r²SCAN, and a calculation can end in one that is up to 0.1 eV per atom above the lowest.", "Beside the open 4f shell of trivalent Ce, Eu or Yb, the gap in r²SCAN+rVV10 usually opens at the 4f levels, and was 4 to 8 times too narrow in our tests on five oxides.", "r²SCAN+rVV10 can choose the wrong magnetic order, or give one to a crystal that really has none."], "caution": "Some of these results are doubtful; see the notes after them.", "values": {"electron_mass_mₑ": 0.81, "electron_masses_by_direction_mₑ": {"along a": 0.63, "along b": 0.76, "along c": 1.3}, "electron_density_of_states_mass_mₑ": 0.77, "effective_density_of_conduction_states_at_300_K_per_cm3": 1.7e+19, "distance_to_the_next_conduction_band_of_its_spin_eV": 0.13, "hole_mass_mₑ": "over 50", "hole_masses_by_direction_mₑ": {"along a": "over 50", "along b": "over 50", "along c": "over 50"}, "hole_density_of_states_mass_mₑ": 29, "effective_density_of_valence_states_at_300_K_per_cm3": 3.9e+21, "distance_to_the_next_valence_band_of_its_spin_eV": 0.0}, "structure": {"cell": {"a": 4.543, "b": 14.88, "c": 11.172}, "sites": [["Ag", "4c", 0, 0.474, 0.25], ["Ba", "4c", 0, 0.7352, 0.25], ["Ce", "4a", 0, 0, 0], ["Te", "8f", 0, 0.3548, 0.0576], ["Se", "4c", 0, 0.0738, 0.25]], "relaxed_in": "r²SCAN+rVV10", "starting_structure": "a calculated one from the Open Quantum Materials Database"}, "ground_state": {"method": "r²SCAN+rVV10", "program": "dft", "energy_above_hull_meV_per_atom": 0, "magnetic_order": "antiferromagnetic", "kind_of_order_is_decided_in_this_method": false}, "notes_on_the_results": {"notes": ["Holes: 430 mₑ along a, 930 along b and 940 along c, with a harmonic mean of 670. Their density-of-states mass, with all bands and valleys, is 28.7 mₑ. At the edge's own wavevector, the next band of its spin lies 0.01 eV lower. Among the states within 0.1 eV of the edge, that vertical distance falls to zero.", "The gap of these bands, 0.76 eV, is well under HSE06's, 1.69, so their edges may be other states than the real ones, or have other shapes.", "The conduction band may be cerium's 4f, which r²SCAN misplaces.", "The magnetic cell is twice as large as the crystal's primitive cell. That folds the bands, so the next band can be the same one, brought from another wavevector.", "The remaining notes are on the crystal's structure and ground state.", "The magnetic order is undecided, since the states that were compared may fill their orbitals differently."]}, "run_times": {"this_property": ["r²SCAN+rVV10 single point with band energies, with its SCF unconverged, 5 runs (24 atoms, 60 k-points, spin-polarised): from 10 min (bands at 320 k-points) to 16 min (bands at 144 k-points) on 16 vCPUs (Intel Xeon), summing to 64 min.", "r²SCAN+rVV10 single point with band energies, 5 runs (24 atoms, 60 k-points, spin-polarised): from 13 min (bands at 112 k-points) to 18 min (bands at 320 k-points) on 32 vCPUs (Intel Xeon), summing to 79 min.", "BoltzTraP2, band interpolation and Boltzmann transport (24 atoms, 20 bands, 242 irreducible k-points): 4 s on 4 vCPUs (AMD EPYC).", "Together these used 59 vCPU-hours."]}}